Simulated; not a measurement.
{"formula": "ZnRe2O8", "space_group": "P-3m1", "property": "Seebeck coefficient against doping and temperature", "of": {"carriers": "holes"}, "method": {"name": "Boltzmann equation at a constant relaxation time, on HSE06's bands with spin–orbit coupling", "program": "The DFT code and BoltzTraP2 26.3.1", "known_error": "In our only tests with gaps over 1 eV in r²SCAN, on three oxides and TiCoSb, whose gaps reach 2.2 eV, it fell short of all 14 measured coefficients, typically by a third. Our tests had bands that were fitted to HSE06's levels at fewer k-points."}, "notes": ["Each mass is that of one parabolic band with as many holes and the same conductivity or Seebeck coefficient.", "The values without an axis are for grains of all orientations side by side.", "While one sign of carrier conducts, the coefficient depends on how the relaxation time changes with energy, and not on its length. The second set of values has scattering in proportion to the density of states, which in doped crystals missed measurements by more, nearly always falling short, and sometimes had the wrong sign.", "Doping only moves the Fermi level in the static crystal's bands, which is crude at 10²¹ per cm³. Phonon drag and polarons are left out, and whether the crystal can be so doped or so heated isn't calculated.", "The remaining notes are on the crystal's structure and ground state.", "The gap in r²SCAN+rVV10 is typically 20 to 30% too narrow, by our tests."], "caution": "Some of these results are doubtful; see the notes after them.", "values": {"net_doping_per_cm3": [1e+18, 1e+19, 1e+20, 1e+21], "seebeck_coefficient_microvolt_per_K": {"300 K": [760, 562, 364, 173], "600 K": [826, 628, 429, 232], "900 K": [867, 668, 470, 273]}, "seebeck_coefficient_with_scattering_by_density_of_states_microvolt_per_K": {"300 K": [707, 509, 312, 126], "600 K": [784, 586, 388, 192], "900 K": [832, 633, 435, 238]}, "seebeck_coefficient_by_axis_microvolt_per_K": {"a": {"300 K": [767, 568, 371, 180], "600 K": [832, 634, 436, 238], "900 K": [872, 674, 475, 278]}, "c": {"300 K": [747, 549, 351, 158], "600 K": [810, 612, 414, 216], "900 K": [853, 655, 457, 259]}}, "conductivity_over_relaxation_time_1e18_per_ohm_m_s": {"300 K": [0.0084, 0.084, 0.83, 7.9], "600 K": [0.0057, 0.057, 0.57, 5.4], "900 K": [0.0041, 0.041, 0.41, 3.9]}, "conductivity_over_relaxation_time_by_axis_1e18_per_ohm_m_s": {"a": {"300 K": [0.0085, 0.085, 0.84, 8.1], "600 K": [0.0061, 0.061, 0.61, 5.8], "900 K": [0.0045, 0.045, 0.44, 4.2]}, "c": {"300 K": [0.0082, 0.082, 0.82, 7.4], "600 K": [0.005, 0.05, 0.5, 4.5], "900 K": [0.0033, 0.033, 0.33, 3.1]}}, "fermi_level_below_the_valence_band_top_eV": {"300 K": [-0.16, -0.1, -0.04, 0.03], "600 K": [-0.39, -0.27, -0.15, -0.03], "900 K": [-0.64, -0.46, -0.28, -0.1]}, "conductivity_mass_in_electron_masses": {"300 K": [3.4, 3.4, 3.4, 3.6], "600 K": [4.9, 4.9, 4.9, 5.2], "900 K": [6.9, 6.9, 7.0, 7.3]}, "seebeck_mass_in_electron_masses": {"300 K": [7.9, 7.9, 7.9, 7.6], "600 K": [6.6, 6.6, 6.5, 6.3], "900 K": [6.0, 6.0, 6.0, 5.9]}, "highest_power_factor_over_relaxation_time_1e10_W_per_m_K2_s": {"300 K": 24, "600 K": 29, "900 K": 29}, "doping_at_that_power_factor_per_cm3": {"300 K": 1e+21, "600 K": 1e+21, "900 K": 1e+21}, "seebeck_coefficient_at_that_power_factor_microvolt_per_K": {"300 K": 173, "600 K": 232, "900 K": 273}, "gap_of_these_bands_eV": 5.55}, "structure": {"cell": {"a": 5.714, "c": 6.002}, "sites": [["Zn", "1a", 0, 0, 0], ["Re", "2d", "1/3", "2/3", 0.2905], ["O", "2d", "1/3", "2/3", 0.5757], ["O", "6i", 0.1682, 0.8318, 0.1962]], "relaxed_in": "r²SCAN+rVV10", "starting_structure": "a calculated one from the Materials Project"}, "ground_state": {"method": "r²SCAN+rVV10", "program": "dft", "energy_above_hull_meV_per_atom": 0, "magnetic_order": "none"}, "notes_on_the_results": {"notes": ["HSE06's levels were calculated at every k-point. A rough fit to them, from r²SCAN's bands, served only to choose the first of those k-points.", "The bands have a gap of 5.55 eV, against a gap of 4.41 eV in r²SCAN with spin–orbit coupling.", "Within 0.3 eV of their top, the valence bands have maxima at Γ (one valley, shared by 2 bands), at Γ (one valley, 0.12 eV lower), at Γ (one valley, 0.22 eV lower), at M (3 valleys, 0.28 eV lower) and further off at other points. Valleys with a barrier of under 15 meV between them count as one. Where two bands cross, the interpolation can make the crossing look like a valley.", "The sums count the calculated bands' states within 1.2 eV of the band edges, with BoltzTraP2's limit on the Fermi function's argument (fd._FD_XMAX) set to 60. For the second set, our script finds the mean squared velocity at each energy in bins of 0.005 meV, on up to eight randomly shifted k-meshes.", "BoltzTraP2 interpolated the bands from 86 k-points that symmetry leaves distinct, and misses further points near the edges by about 1 meV. As a check, the sums were repeated with those further points in the interpolation, with other random shifts. That changes the given tables of Seebeck coefficients and conductivities by 1% or less, with a coefficient's size taken as at least 86 μV/K and at most 500.", "The highest power factor is sought among the dopings of 10¹⁷ to 10²¹ per cm³ that give the coefficient the carriers' own sign, and leave the Fermi level within 0.5 eV of the gap. At 300, 600 and 900 K it is still rising at one of those limits.", "The remaining notes are on the crystal's structure and ground state.", "The crystal's relaxation began in space group P-3 with 11 atoms in the primitive cell, and ended within 0.03 Å of the higher symmetry of space group P-3m1."]}, "run_times": {"this_property": ["r²SCAN single point, 2 runs (11 atoms): 5 s (4×4×4 k-mesh) and 6 s (288 k-points) on 4 vCPUs (AMD EPYC).", "r²SCAN single point with band energies, 3 runs (11 atoms, 4×4×4 k-mesh): from 7 s (bands at 15 k-points) to 10 s (bands at 41 k-points) on 4 vCPUs (AMD EPYC), summing to 26 s.", "r²SCAN+SOC single point with band energies, 3 runs (11 atoms, 4×4×4 k-mesh): from 7 s (bands at 13 k-points) to 14 s (bands at 94 k-points) on 16 vCPUs (AMD EPYC), summing to 31 s.", "r²SCAN+SOC single point with band energies (11 atoms, 4×4×4 k-mesh, bands at 7 k-points): 12 s on 4 vCPUs (AMD EPYC).", "Gaussian-process model of a hybrid's correction to the bands, 4 runs: 1 to 3 s each on 4 vCPUs, summing to 7 s.", "HSE06+SOC single point with band energies, 3 runs (11 atoms, 3×3×3 k-mesh, light settings): from 64 s to 78 s (both of those: bands at 16 k-points) on 16 vCPUs (AMD EPYC), summing to 3.6 min.", "HSE06+SOC single point with band energies (11 atoms, 3×3×3 k-mesh, bands at 139 k-points, light settings): 7.8 min on 16 vCPUs (Intel Xeon).", "BoltzTraP2, band interpolation and Boltzmann transport, 2 runs (11 atoms, 13 bands): 32 s (86 irreducible k-points) and 33 s (126 irreducible k-points) on 4 vCPUs (AMD EPYC).", "BoltzTraP2, band interpolation and search for valleys (11 atoms, 13 bands, 86 irreducible k-points): 3 s on 4 vCPUs (AMD EPYC).", "Together these used 3.3 vCPU-hours."]}}